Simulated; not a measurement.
{"formula": "Na4La3CeS8", "space_group": "R-3m", "property": "phonon spectrum", "method": {"name": "harmonic phonons by finite displacements in r²SCAN+rVV10", "program": "The DFT code for the forces and phonopy 4.13 for the interpolation, with our own scripts for the force constants and sums", "known_error": "In our tests of r²SCAN on magnetic insulators, mostly with a U, the highest optical frequency at Γ, without any longitudinal shift, was typically 1% from the measured one and at worst 35% (17 crystals), and the entropy, which lacks the spins' part, up to 22% too low (4)."}, "notes": ["The force constants are from frozen waves at 4 distinct wavevectors, on a superlattice that is at least 16 Å across.", "The LO–TO splitting is from Born charges and ε∞ found by perturbation theory with PBEsol+U, on the crystal as relaxed in PBEsol+U, with a U of 4 eV on Ce, so the longitudinal modes and the highest frequency are less sure than the rest.", "The optical frequencies at Γ are without the shift of the longitudinal modes.", "The sums over the modes are given whether or not the crystal survives to each temperature, and leave out anharmonicity, thermal expansion and the spins' part.", "An instability between the calculated wavevectors could be missed, as could a weak one to a uniform strain.", "The Debye temperature is that of a Debye spectrum with the same mean frequency, and can lie far from the usual one, which rests on the sound waves.", "The dispersion's lines are in the reciprocal axes of the conventional cell, and run from Γ up to the wave that doubles the primitive cell. A point with * is interpolated, which is least sure for the lowest branches, and can make a real mode imaginary. At ζ = 0 the longitudinal modes have their shift for that direction.", "Wavevectors q are in the reciprocal axes of the conventional cell.", "The remaining notes are on the crystal's structure and ground state.", "r²SCAN leaves the 4f electron of trivalent Ce at the Fermi level, which can make an insulator a metal. A partly filled 4f shell has several states in r²SCAN, and a calculation can end in one that is up to 0.1 eV per atom above the lowest.", "r²SCAN+rVV10 can choose the wrong magnetic order, or give one to a crystal that really has none."], "caution": "The crystal's structure or ground state is in some doubt; see the notes after the results.", "values": {"has_imaginary_modes": false, "highest_frequency_cm-1": 300, "optical_frequencies_at_gamma_cm-1": [62, 62, 65, 87, 89, 89, 118, 118, 121, 121, 122, 122, 123, 124, 150, 151, 151, 171, 173, 173, 174, 181, 181, 190, 190, 192, 192, 195, 195, 196, 196, 197, 200, 200, 209, 211, 211, 223, 236, 236, 238, 251, 264, 268, 268], "highest_longitudinal_frequency_at_gamma_cm-1": 300, "frequencies_at_zone_boundary_cm-1": {"q = (0, 0, 3/2)": [44, 44, 69, 78, 78, 80, 86, 88, 88, 111, 111, 121, 121, 124, 142, 142, 143, 149, 149, 149, 156, 157, 157, 172, 178, 178, 185, 185, 188, 200, 200, 205, 205, 205, 208, 208, 209, 214, 214, 215, 224, 225, 225, 261, 266, 266, 269, 281], "q = (0, 1/2, 1)": [52, 52, 66, 66, 75, 76, 101, 101, 102, 103, 117, 120, 122, 123, 131, 135, 136, 138, 152, 154, 155, 157, 166, 168, 187, 188, 190, 192, 196, 199, 200, 201, 205, 206, 206, 208, 209, 211, 212, 213, 223, 223, 249, 251, 265, 267, 270, 270], "q = (1/2, 0, 1/2)": [56, 56, 62, 64, 65, 66, 105, 106, 106, 107, 117, 118, 118, 120, 129, 132, 133, 135, 148, 149, 162, 164, 166, 166, 182, 184, 192, 195, 198, 199, 199, 200, 203, 204, 204, 205, 207, 208, 209, 210, 231, 232, 241, 242, 260, 262, 291, 293]}, "dispersion_cm-1": {"(ζ, 0, 0)": {"ζ = 0": [0, 0, 0, 62, 62, 65, 87, 89, 89, 118, 118, 121, 121, 122, 122, 123, 124, 150, 151, 151, 171, 173, 173, 174, 181, 190, 190, 192, 192, 195, 195, 196, 196, 197, 200, 200, 209, 211, 211, 223, 236, 236, 238, 251, 264, 268, 268, 300], "ζ = 3/4*": [48, 51, 69, 70, 71, 74, 81, 95, 96, 113, 119, 120, 122, 123, 129, 134, 134, 147, 149, 149, 160, 162, 163, 171, 179, 184, 192, 194, 197, 198, 200, 200, 200, 202, 205, 207, 207, 213, 215, 215, 224, 225, 230, 259, 262, 265, 278, 281], "ζ = 3/2": [52, 52, 66, 66, 75, 76, 101, 101, 102, 103, 117, 120, 122, 123, 131, 135, 136, 138, 152, 154, 155, 157, 166, 168, 187, 188, 190, 192, 196, 199, 200, 201, 205, 206, 206, 208, 209, 211, 212, 213, 223, 223, 249, 251, 265, 267, 270, 270]}, "(ζ, ζ, 0)": {"ζ = 0": [0, 0, 0, 62, 62, 65, 87, 89, 89, 118, 118, 121, 121, 122, 122, 123, 124, 150, 151, 151, 171, 173, 173, 174, 181, 190, 190, 192, 192, 195, 195, 196, 196, 197, 200, 200, 209, 211, 211, 223, 236, 236, 238, 251, 264, 268, 268, 300], "ζ = 1/3*": [56, 56, 61, 73, 76, 80, 80, 106, 106, 112, 118, 119, 121, 121, 124, 132, 138, 140, 147, 149, 157, 163, 165, 166, 188, 189, 192, 194, 197, 198, 200, 201, 202, 204, 205, 205, 207, 208, 211, 218, 220, 236, 243, 245, 259, 272, 273, 285], "ζ = 1/2": [52, 52, 66, 66, 75, 76, 101, 101, 102, 103, 117, 120, 122, 123, 131, 135, 136, 138, 152, 154, 155, 157, 166, 168, 187, 188, 190, 192, 196, 199, 200, 201, 205, 206, 206, 208, 209, 211, 212, 213, 223, 223, 249, 251, 265, 267, 270, 270]}, "(0, 0, ζ)": {"ζ = 0": [0, 0, 0, 62, 62, 65, 87, 89, 89, 118, 118, 121, 121, 122, 122, 123, 124, 150, 151, 151, 172, 173, 173, 181, 181, 190, 190, 192, 192, 195, 195, 196, 196, 197, 200, 200, 202, 209, 211, 211, 236, 236, 238, 251, 264, 268, 268, 281], "ζ = 3/4*": [29, 29, 47, 71, 71, 73, 87, 88, 88, 115, 115, 121, 121, 124, 129, 129, 130, 150, 151, 151, 167, 167, 167, 179, 179, 187, 187, 187, 190, 196, 196, 200, 200, 200, 202, 203, 203, 214, 217, 217, 227, 227, 228, 260, 265, 268, 268, 282], "ζ = 3/2": [44, 44, 69, 78, 78, 80, 86, 88, 88, 111, 111, 121, 121, 124, 142, 142, 143, 149, 149, 149, 156, 157, 157, 172, 178, 178, 185, 185, 188, 200, 200, 205, 205, 205, 208, 208, 209, 214, 214, 215, 224, 225, 225, 261, 266, 266, 269, 281]}}, "density_of_states": {"bin_width_cm-1": 20, "percent_of_modes": [0, 1, 4, 8, 4, 7, 11, 8, 7, 15, 19, 6, 3, 6, 2]}, "mean_frequency_cm-1": 166, "mean_frequency_by_element_cm-1": {"Na": 142, "La": 115, "Ce": 114, "S": 204}, "debye_temperature_of_the_mean_frequency_K": 319, "widest_gap_cm-1": 0, "zero_point_energy_meV_per_atom": 30.9, "vibrational_free_energy_meV_per_atom": {"50 K": 30, "100 K": 27, "200 K": 8, "298 K": -21, "600 K": -155, "1000 K": -392}, "vibrational_entropy_J_per_K_mol_atoms": {"50 K": 3.2, "100 K": 10.9, "200 K": 24.3, "298 K": 33.4, "600 K": 50.3, "1000 K": 62.9}, "isochoric_heat_capacity_J_per_K_mol_atoms": {"50 K": 6.7, "100 K": 15.7, "200 K": 21.9, "298 K": 23.5, "600 K": 24.6, "1000 K": 24.8}, "isochoric_specific_heat_at_298_K_J_per_g_K": 0.415, "mean_on_site_force_constant_N_per_m": {"Na": 29, "La": 137, "Ce": 135, "S": 83}, "rms_displacement_along_one_axis_at_298_K_Å": {"Na": 0.14, "La": 0.092, "Ce": 0.091, "S": 0.099}, "rms_displacement_along_one_axis_at_0_K_Å": {"Na": 0.074, "La": 0.037, "Ce": 0.037, "S": 0.054}, "rms_displacement_by_axis_at_298_K_Å": {"Na": {"c": 0.126, "perpendicular to c": 0.147}, "La": {"c": 0.11, "perpendicular to c": 0.082}, "Ce": {"c": 0.107, "perpendicular to c": 0.082}, "S": {"c": 0.103, "perpendicular to c": 0.097}}}, "structure": {"cell": {"a": 8.39, "c": 19.649}, "sites": [["Na", "3a", 0, 0, 0], ["Na", "9e", 0.5, 0, 0], ["La", "9d", 0.5, 0, 0.5], ["Ce", "3b", 0, 0, 0.5], ["S", "6c", 0, 0, 0.2465], ["S", "18h", 0.1654, 0.8346, 0.5795]], "relaxed_in": "r²SCAN+rVV10", "starting_structure": "a calculated one from the Alexandria database"}, "ground_state": {"method": "r²SCAN+rVV10", "program": "dft", "energy_above_hull_meV_per_atom": 0, "magnetic_order": "ferromagnetic", "kind_of_order_is_decided_in_this_method": false}, "notes_on_the_results": {"notes": ["The zone's boundary is listed only where a wave doubles the cell. The softest mode there has 57% of its kinetic energy on La, 23% on S and 20% on Ce, and moves the atoms mostly perpendicular to c.", "The spectrum has no gap wider than 6 cm⁻¹.", "The forces are those of its calculated ferromagnetic order at 0 K.", "The remaining notes are on the crystal's structure and ground state.", "The magnetic order is undecided, since the lowest states are too close to rank with confidence. The spins lie 8.1 Å or more apart and hardly couple, so they would be paramagnetic at all but the lowest temperatures.", "Beside the open 4f shell of trivalent Ce, the gap in r²SCAN+rVV10 usually opens at the 4f levels, and one of this size was typically a third of HSE06's in our tests."]}, "run_times": {"this_property": ["r²SCAN+rVV10 single point, 55 runs (spin-polarised): from 76 s (16 atoms, 6×6×6 k-mesh) to 25 min (32 atoms, 108 k-points) on 16 vCPUs, summing to 12 h.", "PBEsol+U single point, 5 runs (16 atoms, spin-polarised): from 5 s (16 k-points, light settings) to 18 s (98 k-points) on 4 vCPUs (AMD EPYC), summing to 46 s.", "PBEsol+U search for the lowest filling of the orbitals, 2 runs (16 atoms, 9 k-points, spin-polarised, light settings): 6 to 15 s each on 4 vCPUs (AMD EPYC).", "PBEsol+U relaxation (16 atoms, 3×3×3 k-mesh, spin-polarised, 5 steps): 59 s on 4 vCPUs (AMD EPYC).", "PBEsol+U single point with band energies, 2 runs (16 atoms, 98 k-points, spin-polarised): 9 s (bands at 25 k-points) and 14 s (bands at 36 k-points) on 16 vCPUs (AMD EPYC).", "PBEsol+U DFPT permittivity and Born charges with their ground state (16 atoms, 50 k-points, 144-point k-mesh for the field's response in a reduced basis, spin-polarised): 2.0 min on 16 vCPUs (AMD EPYC).", "phonopy, phonon spectrum and thermal properties from given force constants (16 atoms): 3 s on 4 vCPUs (AMD EPYC).", "phonopy, phonon density of states from given force constants (16 atoms): 3 s on 4 vCPUs (AMD EPYC).", "phonopy, phonon dispersion from given force constants (16 atoms): 2 s on 4 vCPUs (AMD EPYC).", "Together these used 195 vCPU-hours."]}}